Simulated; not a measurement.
{"formula": "C14H9O10S2Yb", "space_group": "P-1", "property": "magnetic ground state among collinear orders", "method": {"name": "r²SCAN+rVV10", "program": "dft", "known_error": "On compounds of Ce, Yb and the actinides in our tests, it told rightly whether a magnet has a net moment or is an antiferromagnet in 29 of 41, and gave moments to 30 of 43 that have no magnetic order. Its competing phases and elements may have used any of our builds. Put on one zero, their energies agreed within 0.13 meV per atom in nine of ten, but about one magnetic run in fifty ended in another state."}, "notes": ["The moments are spins alone, and a site's is that within a sphere whose radius is about 0.4 of its atom's shortest bond.", "The values with spin–orbit coupling rest on a further run, with no atom moved and the spins started along c. All the others leave it out.", "r²SCAN binds trivalent Yb too weakly, by about 0.6 eV for each Yb atom beyond its usual error, and divalent YbCl₂ by 0.4, in our tests against measurement. It also puts Yb's filled 4f levels too high, which narrows the gap of a compound of divalent Yb or closes it.", "Beside the open 4f shell of trivalent Ce, Eu or Yb, the gap in r²SCAN+rVV10 usually opens at the 4f levels, and was 4 to 8 times too narrow in our tests on five oxides."], "caution": "Some of these results are doubtful; see the notes after them.", "values": {"magnetic_order": "antiferromagnetic", "kind_of_order_is_decided_in_this_method": false, "net_moment_μB_per_formula_unit": 0.0, "site_moments_μB": {"Yb": [0.95, -0.95]}, "with_spin_orbit": {"sizes_of_spin_moments_μB": {"Yb": 0.88}}, "without_it_on_the_same_k_points": {"sizes_of_spin_moments_μB": {"Yb": 0.95}}, "list_of_orders": [{"order": "spins opposed in all of the Yb–Yb pairs at 3.58 Å, none at 5.78 Å, all at 5.83 Å and all at 13.23 Å", "energy_meV_per_magnetic_atom": -0.2}, {"order": "spins opposed in all of the Yb–Yb pairs at 3.58 Å, none at 5.78 Å, all at 5.83 Å and none at 13.23 Å", "energy_meV_per_magnetic_atom": -0.2}, {"order": "spins opposed in all of the Yb–Yb pairs at 3.58 Å, none at 5.78 Å, none at 5.83 Å and all at 13.23 Å", "energy_meV_per_magnetic_atom": -0.2}, {"order": "spins opposed in all of the Yb–Yb pairs at 3.58 Å, none at 5.78 Å, none at 5.83 Å and none at 13.23 Å", "energy_meV_per_magnetic_atom": -0.2}, {"order": "the ground state's order (spins opposed in all of the Yb–Yb pairs at 3.58 Å, all at 5.78 Å, all at 5.83 Å and none at 13.23 Å)", "energy_meV_per_magnetic_atom": -0.2}, {"order": "parallel spins", "energy_meV_per_magnetic_atom": 0}]}, "structure": {"cell": {"a": 7.289, "b": 7.838, "c": 13.235, "alpha": 87.66, "beta": 87.92, "gamma": 85.13}, "sites": [["Yb", "2i", 0.1702, 0.3236, 0.4856], ["H", "2i", 0.0094, 0.3172, 0.2217], ["H", "2i", 0.028, 0.7658, 0.226], ["H", "2i", 0.1662, 0.5998, 0.6129], ["H", "2i", 0.2045, 0.7665, 0.0631], ["H", "2i", 0.2952, 0.6316, 0.9335], ["H", "2i", 0.3546, 0.0104, 0.3999], ["H", "2i", 0.4792, 0.0795, 0.7737], ["H", "2i", 0.461, 0.6306, 0.7682], ["H", "2i", 0.4883, 0.8616, 0.605], ["C", "2i", 0.0074, 0.0408, 0.2327], ["C", "2i", 0.0498, 0.1959, 0.1871], ["C", "2i", 0.0612, 0.8855, 0.1888], ["C", "2i", 0.1479, 0.1963, 0.095], ["C", "2i", 0.161, 0.8865, 0.0975], ["C", "2i", 0.1917, 0.3621, 0.0465], ["C", "2i", 0.2045, 0.0404, 0.0502], ["C", "2i", 0.2917, 0.3579, 0.9469], ["C", "2i", 0.3109, 0.0365, 0.9529], ["C", "2i", 0.3338, 0.5112, 0.8983], ["C", "2i", 0.3459, 0.202, 0.9016], ["C", "2i", 0.4275, 0.511, 0.8053], ["C", "2i", 0.4384, 0.2011, 0.8076], ["C", "2i", 0.4775, 0.3554, 0.7602], ["O", "2i", 0.0234, 0.11, 0.4194], ["O", "2i", 0.0771, 0.54, 0.5793], ["O", "2i", 0.1507, 0.1285, 0.6208], ["O", "2i", 0.146, 0.4971, 0.0872], ["O", "2i", 0.2714, 0.8333, 0.6588], ["O", "2i", 0.3155, 0.4907, 0.3687], ["O", "2i", 0.298, 0.8027, 0.3707], ["O", "2i", 0.3711, 0.9007, 0.9167], ["O", "2i", 0.3823, 0.1269, 0.4134], ["O", "2i", 0.4321, 0.3674, 0.5679], ["S", "2i", 0.1082, 0.9526, 0.6477], ["S", "2i", 0.4162, 0.6454, 0.3622]], "relaxed_in": "r²SCAN+rVV10", "starting_structure": "a measured one from the Crystallography Open Database"}, "ground_state": {"method": "r²SCAN+rVV10", "program": "dft", "energy_above_hull_meV_per_atom": 189}, "notes_on_the_results": {"notes": ["By their coarse meshes of k-points, the list's energies can be several meV off.", "The lowest orders that were compared lie within 1 meV per magnetic atom of each other, so in this method the crystal would order only below about 10 K, if at all, unless other pairs of spins couple more strongly.", "Its volume ends 5% smaller than in the measured structure from which it began.", "The magnetic order is undecided, since the lowest states are too close to rank with confidence. One of them has a net moment of 1.0 μB per formula unit, and the values are for another. Spins are opposed in all of the Yb–Yb pairs at 3.58 Å. The spins form alternating (010) layers, 2.8 to 5.1 Å apart.", "This is the lowest state found from 17 collinear starts. The list's distances and energies, per Yb, are from rougher runs with fewer k-points, on the structure relaxed from parallel spins. With the full k-points, and relaxed only where that promised a gain, this state lies 0.2 meV per Yb below parallel spins. Relaxing this order promised next to no gain, so its structure is the one to which the parallel start relaxed. The list leaves out further states, from −0.2 up."]}}